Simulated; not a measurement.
{"formula": "SiP2O7", "space_group": "P2_1/c", "property": "surface energy and band edges", "of": {"face": "(1 1 0)", "termination": "O, with half a plane of O at 0.16 Å, O at 1.28 Å, PO at 1.46 Å, PO at 1.58 Å, half a plane of O at 1.70 Å and O at 2.01 Å beneath it as cut"}, "method": {"name": "r²SCAN on a slab, with HSE06 for the band edges that are marked so", "program": "dft", "known_error": "In our tests on ten faces, ionisation energies were on average 0.4 eV off in HSE06 and 0.8 in r²SCAN, and up to 1.1 and 1.7 too low (MgO), and seven faces' affinities 0.3 and 0.4 eV off on average, and up to 0.9 and 1.2; the surface energy is untested."}, "notes": ["The band edges are the crystal's own, and leave out the face's states in the gap.", "The cut isn't flat, but goes round some atoms.", "The cut breaks 6.8 Si–O (1.74 to 1.79 Å) bonds per nm², for the two new faces together.", "The slab is bare and stoichiometric. A learned potential (PET-OMat) chose its cut and starting positions, from which r²SCAN relaxed it, with its middle held. A reconstruction may have been missed.", "The remaining notes are on the crystal's structure and ground state.", "The gap in r²SCAN is typically 20 to 30% too narrow, by our tests."], "caution": "Some of these results are doubtful; see the notes after them.", "values": {"surface_energy_J_per_m2": 0.91, "ionisation_energy_eV": 11.14, "electron_affinity_eV": 4.12, "ionisation_energy_hse06_eV": 12.06, "electron_affinity_hse06_eV": 3.81, "gap_at_face_eV": 4.86, "filled_surface_states_above_valence_top_eV": 1.97, "empty_surface_states_below_conduction_bottom_eV": 0.18, "tensile_surface_stress_averaged_over_directions_N_per_m": 2.3, "outer_atoms_move_out_from_slab_middle_A": {"O": 0.0}}, "structure": {"cell": {"a": 4.743, "b": 6.336, "c": 14.761, "beta": 90.08}, "sites": [["Si", "4e", 0.2501, 0.0827, 0.1352], ["P", "4e", 0.2544, 0.1912, 0.9274], ["P", "4e", 0.2616, 0.6057, 0.8316], ["O", "4e", 0.048, 0.7415, 0.3685], ["O", "4e", 0.0506, 0.634, 0.5913], ["O", "4e", 0.1631, 0.0071, 0.2472], ["O", "4e", 0.2879, 0.0634, 0.4107], ["O", "4e", 0.339, 0.1678, 0.0253], ["O", "4e", 0.4509, 0.2049, 0.6796], ["O", "4e", 0.4552, 0.0821, 0.863]], "relaxed_in": "r²SCAN", "starting_structure": "a measured one from the Crystallography Open Database", "slab": {"atoms": 200, "thickness_A": 19.0, "surface_cell": {"a": 7.91, "b": 14.76, "gamma": 90.0}}}, "ground_state": {"method": "r²SCAN", "program": "dft", "energy_above_hull_meV_per_atom": 0, "magnetic_order": "none"}, "notes_on_the_results": {"notes": ["The face's states suggest that broken Si–O bonds are left dangling, and a face that rebonds can have a far lower energy and other band edges.", "The gap is wider than any in our tests, so the band edges may be off by more than in those.", "The surface stress isn't converged with thickness: a thinner slab gives 3.2 N/m."]}, "run_times": {"this_property": ["The learned potential PET-OMat, first guess at the structure, which DFT may not use (40 atoms): 11 s on 4 vCPUs (AMD EPYC).", "The learned potential PET-OMat, screening and relaxations of candidate slabs, 4 runs: from 3.9 min (at most 128 atoms, 1 face) to 15 min (at most 128 atoms, 12 faces) on 16 vCPUs, summing to 34 min.", "r²SCAN relaxation in a fixed cell, 8 runs (cell with vacuum): from 21 s (40 atoms, 12 k-points, 5 steps) to 2.2 min (120 atoms, 6 k-points, 6 steps) on 16 vCPUs, summing to 8.4 min.", "r²SCAN single point, 13 runs: from 7 s (40 atoms, 20 k-points, cell with vacuum) to 3.2 min (200 atoms, 6 k-points, cell with vacuum) on 16 vCPUs, summing to 12 min.", "r²SCAN single point, 2 runs (40 atoms, 6 k-points, cell with vacuum): 29 to 31 s each on 4 vCPUs (Intel Xeon).", "r²SCAN single point with band energies, 4 runs (cell with vacuum): from 31 s (80 atoms, 20 k-points, bands at 29 k-points) to 5.0 min (200 atoms, 6 k-points, bands at 17 k-points) on 16 vCPUs, summing to 11 min.", "r²SCAN single point with band energies, 2 runs (40 atoms, 18 k-points, bands at 1 k-point): 20 s each on 4 vCPUs (Intel Xeon).", "HSE06 single point with band energies (40 atoms, 18 k-points, bands at 2 k-points): 15 s on 16 vCPUs (AMD EPYC).", "HSE06 single point, 4 runs (cell with vacuum): from 39 s (40 atoms, 6 k-points) to 2.2 min (120 atoms, 2 k-points) on 16 vCPUs (Intel Xeon), summing to 5.4 min.", "Together these used 19 vCPU-hours.", "These runs were for 4 cuts of its faces together."]}}